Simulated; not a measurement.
{"formula": "Zr3As2", "space_group": "Pnma", "property": "electric field gradients and quadrupole couplings", "method": {"name": "r²SCAN", "program": "dft", "known_error": "In our tests on 74 crystals, 83 quadrupole couplings of various elements lay typically 10% from the measured ones, and within 25% four times in five, though small ones can be far off."}, "notes": ["The gradients are for atoms at rest. Vzz is the tensor's principal value of largest size. A coupling is the size of eQVzz/h, for the isotope's tabulated quadrupole moment Q (Stone, IAEA, INDC(NDS)-0833, 2021). A site's number counts its element's sites in the structure's order."], "caution": "Some of these results are doubtful; see the notes after them.", "values": {"sites": {"Zr1": {"Vzz_1e21_V_per_m2": -1.05, "asymmetry": 0.27, "isotope": "91Zr", "quadrupole_coupling_size_MHz": 4.46, "highest_NQR_line_MHz": 1.32}, "Zr2": {"Vzz_1e21_V_per_m2": 4.36, "asymmetry": 0.77, "isotope": "91Zr", "quadrupole_coupling_size_MHz": 18.5, "highest_NQR_line_MHz": 5.09}, "Zr3": {"Vzz_1e21_V_per_m2": -5.49, "asymmetry": 0.99, "isotope": "91Zr", "quadrupole_coupling_size_MHz": 23.4, "highest_NQR_line_MHz": 6.2}, "As1": {"Vzz_1e21_V_per_m2": 5.66, "asymmetry": 0.04, "Vzz_axis": "at 62° to its shortest bond (to Zr)", "isotope": "75As", "quadrupole_coupling_size_MHz": 42.6, "highest_NQR_line_MHz": 21.3}, "As2": {"Vzz_1e21_V_per_m2": 1.56, "asymmetry": 0.63, "Vzz_axis": "towards a neighbouring Zr", "isotope": "75As", "quadrupole_coupling_size_MHz": 11.8, "highest_NQR_line_MHz": 6.25}}}, "structure": {"cell": {"a": 10.59, "b": 3.763, "c": 10.144}, "sites": [["Zr", "4c", 0.0442, 0.25, 0.1257], ["Zr", "4c", 0.2154, 0.25, 0.7966], ["Zr", "4c", 0.375, 0.25, 0.0677], ["As", "4c", 0.3061, 0.25, 0.5013], ["As", "4c", 0.4723, 0.25, 0.8212]], "relaxed_in": "r²SCAN", "starting_structure": "a calculated one from the Materials Project"}, "ground_state": {"method": "r²SCAN", "program": "dft", "energy_above_hull_meV_per_atom": 0, "magnetic_order": "none"}, "notes_on_the_results": {"notes": ["By Löwdin's projections, As1's p orbital along the axis of Vzz holds 1.26 electrons, and the two across it 1.29 each on average; As2's p orbital along the axis of Vzz holds 1.29 electrons, and the two across it 1.31 each on average. These counts move charge from anions to cations, so they compare only between sites with like neighbours, and to about 0.03 electron. In our tests an imbalance of under 0.2 electron followed the gradient poorly.", "At Zr1, Zr2 and Zr3, a coarser mesh of k-points may change the gradient by up to a quarter, or by 0.04 × 10²¹ V/m² where it is small.", "Where the asymmetry is near 1, Vzz's sign and axis say little."]}, "run_times": {"this_property": ["r²SCAN single point with electric field gradients, 2 runs (20 atoms): 20 s (224 k-points) and 28 s (500 k-points) on 16 vCPUs (AMD EPYC).", "r²SCAN single point (20 atoms, 224 k-points): 28 s on 16 vCPUs (AMD EPYC).", "Together these used 20 vCPU-minutes."]}}